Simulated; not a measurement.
{"formula": "K3YF6", "space_group": "P2_1/c", "property": "relaxed structure and ground state", "method": {"name": "r²SCAN", "program": "dft", "in_general": "The crystal is relaxed with density functional theory in a plane-wave PAW code, using r²SCAN, a meta-GGA functional, with spin. DFT starts from a learned potential's guess (PET-MAD or PET-OMat) where that lies near the starting structure, and from the starting structure too where the guess goes far. A few collinear magnetic orders are tried wherever a moment survives, and the relaxation keeps the starting symmetry unless such an order lowers it. All this is at 0 K, for perfectly ordered crystals, without zero-point energy, spin–orbit coupling, a Hubbard U or long-range dispersion forces."}, "values": {"volume_Å3_per_atom": 18.48, "density_g_per_cm3": 2.88, "formation_energy_eV_per_atom": -3.579, "cohesive_energy_eV_per_atom": 4.77, "band_gap_eV": 7.41, "least_direct_gap_eV": 7.51, "magnetic_order": "none"}, "structure": {"cell": {"a": 6.291, "b": 6.57, "c": 10.805, "beta": 124.17}, "sites": [["K", "2a", 0, 0, 0], ["K", "4e", 0.2224, 0.0556, 0.7426], ["Y", "2d", 0.5, 0, 0.5], ["F", "4e", 0.1706, 0.1786, 0.4496], ["F", "4e", 0.2507, 0.7328, 0.4225], ["F", "4e", 0.3965, 0.0643, 0.2751]], "relaxed_in": "r²SCAN", "starting_structure": "a calculated one from the Materials Project", "before_relaxation": {"space_group": "P2_1/c", "cell": {"a": 6.282, "b": 6.567, "c": 10.779, "beta": 124.17}, "sites": [["K", "2a", 0, 0, 0], ["K", "4e", 0.2237, 0.0563, 0.7431], ["Y", "2d", 0.5, 0, 0.5], ["F", "4e", 0.1695, 0.1776, 0.4501], ["F", "4e", 0.252, 0.7318, 0.4235], ["F", "4e", 0.3944, 0.0634, 0.2741]]}}, "notes_on_the_results": {"notes": ["Relaxed K₃YF₆: space group P2_1/c, 20 atoms in the primitive cell, 18.48 Å³ per atom, 2.88 g/cm³", "Neighbours: K1 has 6 F (2 at 2.56, 2 at 2.63 and 2 at 2.65 Å) [KF₆ octahedron, angles 82 to 98°]. K2 has 8 F at 2.63 to 3.46 Å [1 more F at 3.87 Å]. Y has 6 F (4 at 2.17 and 2 at 2.18 Å) [YF₆ octahedron]. F1 has 1 Y at 2.17 Å and 4 K (2 at 2.56 to 2.65 and 2 at 3.00 to 3.10 Å). F2 has 1 Y at 2.18 Å and 4 K (2 at 2.65, 1 at 2.83 and 1 at 3.46 Å). F3 has 1 Y at 2.17 Å and 3 K (2 at 2.63 and 1 at 2.67 Å). The shortest K–K distance is 3.64 Å and K–Y 3.72 Å.", "Formation energy: −3.579 eV per atom, from bcc K (space group Im-3m), hcp Y (space group P6_3/mmc, ferromagnetic in r²SCAN, unlike the real metal; the moments lower it by about 40 meV per atom) and F₂ molecules.", "Magnetism: no moments survive from a start with parallel spins.", "Band gap (r²SCAN): 7.41 eV, indirect, from the zone-boundary point k = (0.5, 0, 0) to Γ. The least direct gap is 7.51 eV, at Γ. Here k is in the reciprocal axes of the conventional cell."]}, "run_times": {"this_calculation": ["r²SCAN single point (20 atoms, 24 k-points, spin-polarised): 13 s on 4 vCPUs (AMD EPYC).", "r²SCAN single point (20 atoms, 96 k-points): 6 s on 16 vCPUs (AMD EPYC).", "r²SCAN relaxation (20 atoms, 24 k-points, 4 steps): 4 s on 16 vCPUs (AMD EPYC).", "r²SCAN single point with band energies, 2 runs (20 atoms, 24 k-points): 5 s (bands at 34 k-points) and 9 s (bands at 85 k-points) on 16 vCPUs.", "Together these used 7.3 vCPU-minutes."]}}